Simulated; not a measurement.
{"formula": "CdSe", "space_group": "Pmmn", "property": "relaxed structure and formation energy", "method": {"name": "r²SCAN+rVV10", "program": "dft"}, "notes": ["A learned potential took the relaxation's first steps, and DFT finished it. No distortion of lower symmetry was looked for, except any that an order of spins or orbitals brings, so the crystal may be unstable against one.", "The hull is built from a list of measured and predicted phases of these elements, in the same method. Most of those were relaxed by a learned potential and then loosely by DFT, which in a few left the potential's cell as it was.", "A label such as Cd1 counts that element's sites, in the structure's order.", "The formation energy is relative to hcp Cd and trigonal Se.", "The gap in r²SCAN+rVV10 is typically 20 to 30% too narrow, by our tests."], "structure": {"origin_choice": 2, "cell": {"a": 4.317, "b": 13.454, "c": 6.321}, "sites": [["Cd", "2a", 0.25, 0.25, 0.0788], ["Cd", "4e", 0.25, 0.6062, 0.4354], ["Se", "2b", 0.25, 0.75, 0.1585], ["Se", "4e", 0.25, 0.0912, 0.3241]], "relaxed_in": "r²SCAN+rVV10", "before_relaxation": {"source": "a calculated one from the Alexandria database", "space_group": "Pmmn", "origin_choice": 2, "cell": {"a": 4.391, "b": 13.556, "c": 6.547}, "sites": [["Cd", "2a", 0.25, 0.25, 0.0913], ["Cd", "4e", 0.25, 0.606, 0.4176], ["Se", "2b", 0.25, 0.75, 0.1426], ["Se", "4e", 0.25, 0.0954, 0.3471]]}}, "values": {"formation_energy_eV_per_atom": -0.633, "energy_above_hull_meV_per_atom": 94, "cohesive_energy_eV_per_atom": 2.65, "band_gap_eV": 1.12, "gap_is_direct": true, "least_direct_gap_eV": 1.12, "density_g_per_cm3": 5.19, "volume_Å3_per_atom": 30.6, "magnetic_order": "none", "dimensions_of_bonding": 3, "is_polar": false, "nearest_neighbours_Å": {"Cd–Se": 2.61}, "neighbours": {"Cd1": "4 Se (2 at 2.63 and 2 at 2.64 Å) [CdSe₄ tetrahedron]", "Cd2": "4 Se (1 at 2.61, 2 at 2.65 and 1 at 2.75 Å) [CdSe₄, with angles of 94, 109, 116 and 123°]", "Se1": "4 Cd (2 at 2.61 and 2 at 2.63 Å)", "Se2": "4 Cd (1 at 2.64, 2 at 2.65 and 1 at 2.75 Å)"}, "shortest_distances_of_other_pairs_Å": {"Cd–Cd": 3.67}, "lowest_mixture_of_other_formulas": [{"formula": "CdSe2", "space_group": "Pa-3", "share_of_atoms": 0.75, "formation_energy_eV_per_atom": -0.466, "structure_is_from": "the Materials Project"}, {"formula": "Cd", "share_of_atoms": 0.25}], "energy_above_that_mixture_meV_per_atom": -283}, "measured": ["Measured on CdSe (phase not stated): band gap 1.74 eV (bulk, direct).", "Measured on CdSe (P63mc): band gap 1.7 eV (bulk).", "Measured on CdSe (phase not stated): band gap 1.7 eV (n-type electrode).", "Measured on CdSe (P63mc): band gap 1.7 eV (300 K).", "Measured on CdSe (hexagonal, P63mc): band gap 1.7 eV.", "Measured on CdSe (P63mc): cohesive energy 484 kJ/mol (heats of formation).", "Measured on CdSe (P63mc): cohesive energy 2.46 eV per atom (Born-Haber cycle).", "Measured on CdSe (P63mc): density 5.74 g/cm³ (300 K).", "Measured on CdSe (hexagonal, P63mc): density 5.68 g/cm³ (single crystal, 293 K).", "Measured on CdSe (P63mc): formation enthalpy -143 kJ/mol (298 K, experimental value quoted from handbooks).", "Measured on CdSe (hexagonal, P63mc): formation enthalpy -136 kJ/mol.", "Measured on CdSe (α, P63mc): formation enthalpy -142.6 kJ/mol (298.15 K, Knudsen/torsion effusion).", "Measured on CdSe (P63mc): volume 28.05 Å³/atom (diffraction)."], "notes_on_the_results": {"notes": ["Through its 4 Se, Cd1 shares corners with 12 Cd (Cd–Se–Cd 106 to 159°). Through its 4 Se, Cd2 shares edges with 2 Cd, and corners with 8 Cd (Cd–Se–Cd 96 to 159°).", "The crystal lies 94 meV per atom above another structure of this formula, a measured one (COD 9016056) in space group P6_3mc. That structure has a formation energy of −0.726 eV per atom and 28.4 Å³ per atom, and is listed with 4 atoms in its primitive cell. On its own mesh of k-points, that structure's gap is 1.1 eV in r²SCAN+rVV10.", "No moments survive from a start with parallel spins.", "The band gap is direct, at Γ."], "on_the_method": {"known_error": "On compounds with a large volume per atom in our tests, it missed measured formation enthalpies by 0.06 eV per atom and volumes by 1.7% on average. Its competing phases and elements may have used any of our builds. Put on one zero, their energies agreed within 0.13 meV per atom in nine of ten, but about one magnetic run in fifty ended in another state."}}, "run_times": {"relaxation_and_ground_state": ["The learned potential PET-MAD, first guess at the structure, which DFT may not use (12 atoms): 14 s on 4 vCPUs (AMD EPYC).", "r²SCAN+rVV10 single point, 2 runs (12 atoms): 17 s (96 k-points) and 20 s (24 k-points, spin-polarised) on 4 vCPUs (AMD EPYC).", "r²SCAN+rVV10 relaxation (12 atoms, 24 k-points, 6 steps): 20 s on 4 vCPUs (AMD EPYC).", "r²SCAN+rVV10 single point with band energies (12 atoms, 24 k-points, bands at 57 k-points): 12 s on 16 vCPUs (AMD EPYC).", "r²SCAN+rVV10 single point with band energies (12 atoms, 24 k-points, bands at 4 k-points): 11 s on 4 vCPUs (AMD EPYC).", "Together these used 8.7 vCPU-minutes."]}}